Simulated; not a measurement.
{"formula": "Ba4GaNb3O12", "space_group": "Im-3m", "property": "electric field gradients and quadrupole couplings", "method": {"name": "r²SCAN", "program": "dft", "known_error": "In our tests on 74 crystals, none a known magnet or with a U, 83 quadrupole couplings lay typically 10% from the measured ones, but small ones can be far off, and in four salts with nearly degenerate d orbitals Fe's Mössbauer splittings were mostly 1.6 to 3 times too large."}, "notes": ["The gradients are for atoms at rest. Vzz is the tensor's principal value of largest size. A coupling is the size of eQVzz/h, for the isotope's tabulated quadrupole moment Q (Stone, IAEA, INDC(NDS)-0833, 2021). A site's number counts its element's sites in the structure's order.", "The gradients are those of the magnetic state, whose order, uneven filling of the orbitals or slight distortion can give a site a gradient or an asymmetry that the structure's symmetry forbids. Where it makes a site's atoms differ, the largest is given. An NQR line leaves out the hyperfine field of that order, which would split it.", "The remaining notes are on the crystal's structure and ground state.", "Without a U, r²SCAN can turn an insulating oxide or halide with moments into a metal.", "r²SCAN can give a metal moments that are too large, or that the real one lacks, and can choose the wrong order."], "caution": "Some of these results are doubtful; see the notes after them.", "values": {"sites": {"Ba": {"Vzz_1e21_V_per_m2": -3.05, "asymmetry": 0.0, "isotope": "137Ba", "quadrupole_coupling_size_MHz": 17.4, "highest_NQR_line_MHz": 8.69}, "Ga": {"Vzz_1e21_V_per_m2": 0.0}, "Nb": {"Vzz_1e21_V_per_m2": 1.07, "asymmetry": 0.0, "Vzz_axis": "along ⟨100⟩ (towards a neighbouring O)", "isotope": "93Nb", "quadrupole_coupling_size_MHz": 8.25, "highest_NQR_line_MHz": 1.38}, "O1": {"Vzz_1e21_V_per_m2": 1.37, "asymmetry": 0.0, "isotope": "17O", "quadrupole_coupling_size_MHz": 0.85, "highest_NQR_line_MHz": 0.255}, "O2": {"Vzz_1e21_V_per_m2": 4.41, "asymmetry": 0.0, "isotope": "17O", "quadrupole_coupling_size_MHz": 2.73, "highest_NQR_line_MHz": 0.82}}}, "structure": {"cell": {"a": 8.148}, "sites": [["Ba", "8c", 0.25, 0.25, 0.25], ["Ga", "2a", 0, 0, 0], ["Nb", "6b", 0, 0.5, 0.5], ["O", "12d", 0.25, 0, 0.5], ["O", "12e", 0.2509, 0, 0]], "relaxed_in": "r²SCAN", "starting_structure": "a calculated one from the Alexandria database"}, "ground_state": {"method": "r²SCAN", "program": "dft", "energy_above_hull_meV_per_atom": 52, "magnetic_order": "ferromagnetic"}, "notes_on_the_results": {"notes": ["Among the atoms of Nb, Vzz lies along 3 different directions.", "By Löwdin's projections, Nb's d orbitals hold 3.25 electrons, and dxy + dx²−y² − (dxz + dyz)/2 − dz² is +0.09, with z along the axis of Vzz. These counts move charge from anions to cations, so they compare only between sites with like neighbours, and to about 0.03 electron. A positive imbalance makes Vzz more positive, but uneven p orbitals, which aren't counted, often outweigh it.", "At Ba, O1 and O2, a coarser mesh of k-points may change the gradient by up to a quarter, or by 0.04 × 10²¹ V/m² where it is small.", "The remaining notes are on the crystal's structure and ground state.", "The Nb ions lie on a symmetry axis and, by a rough count from the net moment, may have their d level partly filled, and no run started from a Jahn–Teller distortion that alternates from ion to ion. So r²SCAN could have missed a gap that needs such a distortion, or an order of the orbitals or charges.", "The ground state's Fermi level lies about 0.7 eV above a gap of about 2.6 eV, with 2 electrons between them for every 20 atoms."]}, "run_times": {"this_property": ["r²SCAN single point with electric field gradients, 2 runs (20 atoms, spin-polarised): 14 s (7×7×7 k-mesh) and 22 s (9×9×9 k-mesh) on 16 vCPUs (AMD EPYC).", "r²SCAN single point (20 atoms, 8×8×8 k-mesh, spin-polarised): 25 s on 16 vCPUs (AMD EPYC).", "Together these used 16 vCPU-minutes."]}}